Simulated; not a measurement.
{"formula": "Eu3AuO6", "space_group": "P-1", "property": "Mössbauer parameters", "of": {"nucleus": "197Au"}, "method": {"name": "r²SCAN", "program": "dft", "known_error": "Those of linear gold(I) were 11 to 38% too small, and those of square-planar gold(III) up to 1.9 mm/s off, most of all where the measured one is near zero. These runs use the DFT code's usual PAW data, as the ground state did."}, "notes": ["The hyperfine field rests on the calculated magnetic order, leaves out its orbital and dipolar parts, which can be as large, and isn't given as a value. It has hardly been tested at this nucleus, and may be several times off.", "Spin–orbit coupling is left out, which can move the gradients at and beside Eu and Au. In our tests it moved some heavy elements' by next to nothing, and Bi's in Bi₂Se₃ by over half.", "The gradients are those of the magnetic state, whose order, uneven filling of the orbitals or slight distortion can give a site a gradient or an asymmetry that the structure's symmetry forbids.", "The remaining notes are on the crystal's structure and ground state.", "r²SCAN puts Eu's filled 4f levels too high, which narrows the gap of a compound of divalent Eu or closes it, and its volume can be 5% too small. It also binds trivalent Eu too weakly, by about 0.6 eV for each Eu atom beyond its usual error, in our test against measurement.", "Beside the open 4f shell of trivalent Ce, Eu or Yb, the gap in r²SCAN usually opens at the 4f levels, and was 4 to 8 times too narrow in our tests on five oxides.", "r²SCAN can choose the wrong magnetic order, or give one to a crystal that really has none."], "caution": "The crystal's structure or ground state is in some doubt; see the notes after the results.", "values": {"sites": {"Au": {"isomer_shift_mm_per_s": null, "quadrupole_splitting_mm_per_s": 1.7, "Vzz_1e21_V_per_m2": 15.7, "asymmetry": 0.31, "Vzz_axis": "at 84° to its shortest bond (to O)", "contact_hyperfine_field_T": null}}}, "structure": {"cell": {"a": 3.732, "b": 5.598, "c": 7.016, "alpha": 91.1, "beta": 103.29, "gamma": 90.82}, "sites": [["Eu", "1a", 0, 0, 0], ["Eu", "2i", 0.3867, 0.4741, 0.7313], ["Au", "1b", 0, 0, 0.5], ["O", "2i", 0.1269, 0.7884, 0.2943], ["O", "2i", 0.16, 0.2976, 0.3833], ["O", "2i", 0.4859, 0.7456, 0.9801]], "relaxed_in": "r²SCAN", "starting_structure": "a measured one from the Crystallography Open Database"}, "ground_state": {"method": "r²SCAN", "program": "dft", "energy_above_hull_meV_per_atom": 0, "magnetic_order": "ferromagnetic"}, "notes_on_the_results": {"notes": ["The parameters are for atoms at rest. Velocities are for the γ ray of 77.3 keV. The splitting has the sign of eQVzz, for the ground level's tabulated quadrupole moment Q of +547 mb (Stone, IAEA, INDC(NDS)-0833, 2021).", "At Au the isomer shift comes out as +1.53 mm/s.", "At Au the calculation gives a contact hyperfine field of +2.2 T, counted as positive along the crystal's net spin moment.", "By Löwdin's projections in the DFT code, Au's d orbitals hold 9.00 electrons, and dxy + dx²−y² − (dxz + dyz)/2 − dz² is −0.65, with z along the axis of Vzz. These counts move charge from anions to cations, so they compare only between sites with like neighbours, and to about 0.03 electron. A positive imbalance makes Vzz more positive, but uneven p orbitals, which aren't counted, often outweigh it.", "The isomer shift is against a source in Pt, from the density at the nucleus by a straight line that is fitted to the measured shifts of 12 sites. It misses those by nearly a fifth of their range, so the shift isn't given as a value.", "The remaining notes are on the crystal's structure and ground state.", "Its Eu has a moment of about 6 μB, which marks it as trivalent, or nearly so. The real trivalent ion has no moment in its ground state, since its orbital moment, which is left out here, cancels its spin. r²SCAN also puts its one empty majority-spin 4f level at or just above the Fermi level, which closes any real gap or makes it far too narrow."]}, "run_times": {"this_property": ["r²SCAN single point with electric field gradients (10 atoms, 320 k-points, spin-polarised): 94 s on 4 vCPUs (Intel Xeon).", "r²SCAN single point (10 atoms, 320 k-points, spin-polarised): 75 s on 16 vCPUs (AMD EPYC).", "Together these used 26 vCPU-minutes."]}}